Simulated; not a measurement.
{"formula": "C15H11NS", "space_group": "Cmc2_1", "property": "band gap", "method": {"name": "HSE06, without phonons or spin–orbit coupling, but for the values that name the coupling", "program": "dft", "known_error": ""}, "notes": ["Coordinates of k are in the reciprocal axes of the conventional cell."], "values": {"band_gap_eV": 3.28, "gap_type": "direct", "valence_top_at": "zone-boundary point k = (1, 0, 0)", "conduction_bottom_at": "zone-boundary point k = (1, 0, 0)", "least_direct_gap_eV": 3.28, "band_gap_with_spin_orbit_eV": 3.28}, "structure": {"cell": {"a": 14.487, "b": 10.487, "c": 7.268}, "sites": [["C", "4a", 0, 0.0337, -0.0014], ["C", "4a", 0, 0.0814, 0.5], ["C", "4a", 0, 0.1719, 0.9932], ["C", "8b", 0.085, 0.2762, 0.5036], ["C", "8b", 0.0931, 0.3983, 0.4275], ["C", "8b", 0.1611, 0.2201, 0.588], ["C", "8b", 0.1776, 0.4616, 0.4342], ["C", "8b", 0.2459, 0.2823, 0.5896], ["C", "8b", 0.2543, 0.4026, 0.5114], ["H", "4a", 0, 0.2142, 0.1306], ["H", "8b", 0.0606, 0.208, 0.9199], ["H", "8b", 0.1535, 0.127, 0.6506], ["H", "8b", 0.1832, 0.4438, 0.8748], ["H", "8b", 0.1797, 0.0488, 0.0106], ["H", "8b", 0.1954, 0.2637, 0.1539], ["N", "4a", 0, 0.2097, 0.4912], ["S", "4a", 0, 0.4692, 0.3111]], "relaxed_in": "r²SCAN+rVV10", "starting_structure": "a measured one from the Crystallography Open Database"}, "ground_state": {"method": "r²SCAN+rVV10", "program": "dft", "energy_above_hull_meV_per_atom": 261, "band_gap_eV": 2.53, "magnetic_order": "none"}, "notes_on_the_results": {"notes": ["Spin–orbit coupling doesn't change the gap in r²SCAN on this structure, and so is taken not to change HSE06's."]}, "run_times": {"this_property": ["HSE06 single point with band energies (56 atoms, 36 k-points, bands at 4 k-points): 25 s on 32 vCPUs (AMD EPYC).", "r²SCAN single point (56 atoms, 24 k-points): 25 s on 4 vCPUs (AMD EPYC).", "r²SCAN single point (56 atoms, 72 k-points): 17 s on 16 vCPUs (AMD EPYC).", "r²SCAN single point with band energies, 3 runs (56 atoms, 24 k-points): from 15 s (bands at 24 k-points) to 24 s (bands at 46 k-points) on 16 vCPUs (AMD EPYC), summing to 55 s.", "r²SCAN+SOC single point with band energies (56 atoms, 24 k-points, with a search for the band edges over many further k-points): 1.7 min on 16 vCPUs (AMD EPYC).", "Together these used 61 vCPU-minutes.", "Of these, the runs added for a study of the band edges with spin–orbit coupling (methods run: r²SCAN, r²SCAN+SOC) used 48 vCPU-minutes.", "A calculation may also rest on runs that weren't added for it."]}}